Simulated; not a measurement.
{"material": "amorphous Hf₇₅Si₁₇Zr₈ oxide", "family": "amorphous high-κ oxides", "design": {"base": "Hf", "second": "Si", "second_percent": 17, "third": "Zr", "third_percent": 8, "fourth": null, "fourth_percent": 0, "nitrogen": 0}, "nominal_atomic_percent": {"Hf": 25.0, "O": 66.67, "Si": 5.67, "Zr": 2.67}, "method": "One cell of this glass, which learned potentials quenched from the melt and DFT then relaxed. One cell's values scatter about the glass's. Springs kept the hot anions from pairing. So fast a quench leaves more disorder than a real glass has, and the composition may really crystallise or unmix. VASP then calculated the cells in r²SCAN+rVV10 at one k-point, without spin. A cell counts as relaxed if no force is over 0.15 eV/Å. A learned potential proposes how the ions follow a strain or a field, and directions in which it slides are pinned. That can leave one cell's modulus a fifth too high. The moduli are Voigt's averages, an upper bound. Neighbours are counted within 1.32 times the cation's usual distance to its three nearest anions, and their means are over the cations. The mean bond length averages each kind of bond's median. The formation energy is from the elements' crystals and molecules, whose runs had their own cutoff and k-meshes, with no correction. The electrons' responses are plain r²SCAN's. The spectrum is of independent electrons on a finer mesh, with the empty bands raised by HSE06's shift. Tauc's line is fitted where α is 30,000 to 200,000 per cm, and no gap is given where it ends well below the cells' lowest transitions. The index is at 633 nm, from ε∞ in a finite field, with that spectrum's dispersion.", "check_against_measurements": {"summary": "Against measurements on dense films and bulk glasses of oxides and oxynitrides, this method's mean error, and its root-mean-square error in a change, were: density 1% low and 5% (45 cases); Young's modulus 18% low and 21% (29 cases); index 1% high and 3% (34 cases); dielectric constant κ 3% low and 37% (76 cases); Tauc gap 13% low and 23% (31 cases, and 1 with no value). Over amorphous materials of all sorts, they were 1% high and 2% for 50 bond lengths, and 1% high and 13% for 53 coordination numbers. No formation energy or thermal conductivity was compared.", "properties": {"density": {"bar": "met", "least_change_taken_as_resolved": "12%"}, "Young's modulus": {"bar": "missed, with an error in a change of 21% (23% among films), against a bar of 11% and 64% for predicting no change", "least_change_taken_as_resolved": "26%"}, "refractive index": {"bar": "missed, with an error in a change of 4.1% among films, against a bar of 3.5% and 19% for predicting no change", "least_change_taken_as_resolved": "7%"}, "dielectric constant κ": {"bar": "missed, with an error in a change of 37% (45% among films), against a bar of 15% and 90% for predicting no change", "least_change_taken_as_resolved": "57%"}, "Tauc gap": {"bar": "missed, with an error in a change of 23%, against a bar of 9% and 39% for predicting no change", "least_change_taken_as_resolved": "26%"}, "mean bond length": {"bar": "missed, with an error in a change of 2.7% among films, against a bar of 2% and 22% for predicting no change", "least_change_taken_as_resolved": "4%"}, "mean coordination number": {"bar": "missed, with an error in a change of 13% (15% among films), against a bar of 10% and 69% for predicting no change", "least_change_taken_as_resolved": "17%"}}}, "atoms_in_the_cell": {"Hf": 25, "O": 66, "Si": 6, "Zr": 2}, "density_g_per_cm3": 8.196, "youngs_modulus_gpa": 144.655, "mean_coordination": 6.242, "mean_bond_length_angstrom": 2.063, "formation_energy_ev_per_atom": -3.574, "static_dielectric_constant": 16.976, "refractive_index": 2.028, "tauc_gap_ev": 5.545, "bulk_modulus_gpa": 152.691, "shear_modulus_gpa": 53.891, "electronic_dielectric_constant": 4.003, "hse06_gap_between_levels_at_gamma_ev": 5.302, "failures": [], "structure_from_the_learned_potential": {"cubic_cell_side_angstrom": 10.623, "positions_angstrom": {"Hf": [[9.785, 9.387, 3.607], [8.399, 2.406, 2.828], [3.289, 4.64, 2.223], [1.806, 8.557, 9.438], [5.706, 3.439, 4.895], [3.879, 6.429, 5.348], [7.891, 10.489, 0.398], [6.889, 5.477, 1.958], [5.072, 1.012, 2.817], [2.64, 1.616, 0.741], [7.16, 1.819, 8.152], [7.784, 0.571, 5.246], [5.174, 7.24, 0.055], [1.127, 4.844, 10.329], [9.258, 7.498, 0.929], [8.455, 4.899, 9.561], [6.758, 8.16, 5.687], [1.825, 1.428, 8.283], [1.52, 9.317, 6.385], [9.441, 9.557, 8.1], [3.822, 3.931, 8.214], [10.317, 5.495, 3.833], [5.658, 2.655, 0.212], [4.408, 0.661, 6.262], [1.876, 7.538, 2.169]], "O": [[8.64, 9.238, 1.844], [0.819, 8.281, 0.489], [9.757, 3.823, 2.958], [5.717, 3.228, 8.883], [2.952, 10.34, 7.48], [3.339, 7.585, 3.614], [9.027, 0.618, 3.546], [1.082, 9.901, 3.095], [7.639, 6.255, 5.598], [6.952, 4.081, 3.427], [4.88, 5.351, 1.113], [9.985, 3.552, 10.257], [2.218, 7.471, 5.979], [0.522, 8.049, 7.794], [4.566, 0.772, 0.774], [5.383, 4.682, 6.611], [8.294, 3.345, 8.36], [3.838, 8.181, 1.393], [6.202, 9.095, 10.505], [8.654, 6.219, 2.486], [3.857, 8.298, 9.416], [5.489, 7.45, 4.353], [8.421, 8.048, 7.155], [3.611, 2.598, 9.901], [9.321, 1.449, 1.16], [7.453, 6.494, 0.125], [0.925, 1.764, 4.33], [8.182, 0.215, 7.194], [9.054, 2.325, 5.285], [5.237, 7.216, 6.868], [8.914, 8.952, 9.926], [4.242, 4.823, 4.095], [1.758, 3.835, 8.681], [9.059, 0.906, 9.436], [5.114, 9.716, 3.07], [9.707, 5.629, 7.872], [0.892, 1.586, 10.188], [0.356, 4.193, 5.447], [3.427, 2.265, 7.195], [2.937, 5.184, 6.727], [7.302, 3.915, 0.605], [2.705, 10.482, 5.042], [4.363, 1.967, 4.586], [5.37, 0.355, 8.009], [6.711, 1.722, 3.977], [10.43, 9.754, 5.586], [1.753, 6.402, 9.061], [4.444, 2.933, 1.929], [0.704, 10.271, 8.31], [6.579, 1.041, 9.939], [4.888, 5.755, 9.005], [2.63, 10.526, 10.072], [1.897, 3.519, 1.195], [2.337, 6.009, 0.938], [6.836, 1.361, 1.662], [7.348, 5.94, 8.078], [10.129, 6.579, 5.663], [10.046, 5.947, 10.531], [10.559, 7.564, 2.846], [1.626, 5.655, 3.283], [8.06, 9.185, 4.63], [6.013, 7.377, 2.021], [5.935, 10.075, 5.647], [2.85, 1.007, 2.663], [6.315, 2.065, 6.335], [0.558, 1.922, 6.894]], "Si": [[8.79, 6.46, 6.744], [5.808, 5.89, 7.662], [0.04, 2.586, 5.49], [4.803, 8.137, 2.884], [1.838, 0.529, 3.826], [9.945, 1.941, 10.372]], "Zr": [[4.694, 10.214, 9.678], [1.071, 5.966, 7.132]]}}, "structure_relaxed_by_dft": {"cubic_cell_side_angstrom": 10.594, "positions_angstrom": {"Hf": [[9.75, 9.359, 3.595], [8.378, 2.414, 2.809], [3.285, 4.627, 2.218], [1.797, 8.533, 9.41], [5.702, 3.437, 4.883], [3.862, 6.411, 5.334], [7.863, 10.452, 0.39], [6.868, 5.466, 1.964], [5.059, 1.02, 2.811], [2.63, 1.599, 0.74], [7.142, 1.811, 8.121], [7.76, 0.568, 5.218], [5.16, 7.216, 0.047], [1.125, 4.828, 10.299], [9.238, 7.49, 0.913], [8.43, 4.879, 9.545], [6.735, 8.142, 5.678], [1.836, 1.444, 8.266], [1.515, 9.305, 6.387], [9.423, 9.533, 8.062], [3.816, 3.921, 8.195], [10.276, 5.494, 3.813], [5.653, 2.645, 0.218], [4.399, 0.666, 6.236], [1.868, 7.525, 2.166]], "O": [[8.606, 9.213, 1.842], [0.801, 8.268, 0.487], [9.752, 3.819, 2.926], [5.72, 3.234, 8.865], [2.967, 10.308, 7.472], [3.324, 7.56, 3.61], [9.012, 0.618, 3.529], [1.086, 9.862, 3.098], [7.6, 6.206, 5.585], [6.961, 4.071, 3.421], [4.87, 5.325, 1.098], [9.97, 3.538, 10.204], [2.212, 7.459, 5.972], [0.501, 8.025, 7.777], [4.555, 0.76, 0.776], [5.366, 4.662, 6.602], [8.283, 3.334, 8.336], [3.818, 8.175, 1.389], [6.185, 9.071, 10.48], [8.631, 6.201, 2.484], [3.846, 8.264, 9.391], [5.471, 7.426, 4.345], [8.381, 8.024, 7.136], [3.614, 2.57, 9.866], [9.284, 1.454, 1.148], [7.419, 6.476, 0.129], [0.917, 1.766, 4.322], [8.157, 0.211, 7.162], [9.015, 2.329, 5.261], [5.212, 7.199, 6.855], [8.888, 8.918, 9.893], [4.243, 4.809, 4.08], [1.765, 3.789, 8.666], [9.046, 0.88, 9.397], [5.085, 9.698, 3.084], [9.679, 5.601, 7.849], [0.892, 1.565, 10.168], [0.346, 4.195, 5.438], [3.431, 2.263, 7.166], [2.926, 5.158, 6.703], [7.309, 3.891, 0.629], [2.697, 10.463, 5.041], [4.347, 1.976, 4.573], [5.366, 0.371, 7.984], [6.69, 1.729, 3.96], [10.393, 9.742, 5.586], [1.736, 6.37, 9.025], [4.443, 2.923, 1.925], [0.723, 10.235, 8.291], [6.568, 1.036, 9.908], [4.867, 5.74, 8.984], [2.621, 10.484, 10.047], [1.906, 3.507, 1.183], [2.334, 6.001, 0.926], [6.813, 1.352, 1.655], [7.329, 5.931, 8.07], [10.089, 6.584, 5.638], [10.015, 5.926, 10.51], [10.521, 7.544, 2.83], [1.623, 5.647, 3.276], [8.041, 9.152, 4.618], [5.982, 7.353, 2.021], [5.917, 10.038, 5.634], [2.841, 1.016, 2.662], [6.3, 2.056, 6.309], [0.549, 1.912, 6.883]], "Si": [[8.754, 6.431, 6.729], [5.792, 5.875, 7.643], [0.031, 2.584, 5.478], [4.778, 8.122, 2.88], [1.833, 0.531, 3.823], [9.918, 1.929, 10.332]], "Zr": [[4.675, 10.189, 9.644], [1.057, 5.946, 7.091]]}}, "run_times": ["melt and quench on the learned potential PET-MAD-S 1.6 (with VASP's single points, to correct its pressure), 6 runs (99 to 102 atoms): 6,581 to 7,286 s each on 4 vCPUs (AMD EPYC).", "r²SCAN+rVV10 relaxation in VASP, 6 runs (99 to 102 atoms): 382 to 2,303 s each on 16 vCPUs (AMD EPYC).", "r²SCAN response to a field in VASP, 4 runs (99 to 102 atoms): 1,429 to 2,939 s each on 16 vCPUs (AMD EPYC).", "r²SCAN+rVV10 force constants in VASP, 4 runs (99 to 102 atoms): 533 to 1,309 s each on 16 vCPUs (AMD EPYC, Intel Xeon).", "r²SCAN+rVV10 elastic constants in VASP, 6 runs (99 to 102 atoms): 954 to 2,277 s each on 16 vCPUs (AMD EPYC, Intel Xeon).", "HSE06 levels in VASP, 4 runs (99 to 102 atoms): 183 to 259 s each on 16 vCPUs (AMD EPYC, Intel Xeon).", "r²SCAN optical spectrum in VASP, 4 runs (99 to 102 atoms): 731 to 986 s each on 16 vCPUs (AMD EPYC, Intel Xeon)."]}